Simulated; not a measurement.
{"formula": "SrMg3Ag", "space_group": "P2_1/m", "property": "relaxed structure and formation energy", "method": {"name": "r²SCAN", "program": "dft", "known_error": "On alloys and other crystals with few anions or none in our tests, it missed measured formation enthalpies by 0.05 eV per atom and volumes by 1.5% on average. Its competing phases and elements may have used any of our builds. Put on one zero, their energies agreed within 0.13 meV per atom in nine of ten, but about one magnetic run in fifty ended in another state."}, "notes": ["A learned potential took the relaxation's first steps, and DFT finished it. No distortion of lower symmetry was looked for, except any that an order of spins or orbitals brings, so the crystal may be unstable against one.", "The hull is built from a list of measured and predicted phases of these elements, in the same method. Most of those were relaxed by a learned potential and then loosely by DFT, which in a few left the potential's cell as it was.", "In our tests the cohesive energies of 22 transition metals missed by 0.4 eV per atom on average, and a compound carries its elements' errors in proportion.", "The states at the Fermi level are averaged over about 0.1 eV.", "A label such as Mg1 counts that element's sites, in the structure's order.", "The formation energy is relative to fcc Sr (ferromagnetic in r²SCAN, unlike the real metal; the moments lower that metal by about 8 meV per Sr atom), hcp Mg and fcc Ag.", "Our list of phases has no other structure of this formula, so none was compared."], "caution": "Some of these results are doubtful; see the notes after them.", "values": {"formation_energy_eV_per_atom": -0.123, "energy_above_hull_meV_per_atom": 50, "cohesive_energy_eV_per_atom": 2.08, "band_gap_eV": 0.0, "states_at_fermi_level_per_eV_per_atom": 0.52, "unenhanced_sommerfeld_coefficient_mJ_per_K2_per_mol_of_atoms": 1.22, "density_g_per_cm3": 3.41, "volume_Å3_per_atom": 26.13, "magnetic_order": "none", "dimensions_of_bonding": 3, "is_polar": false, "nearest_neighbours_Å": {"Mg–Ag": 2.83, "Sr–Ag": 3.18}, "neighbours": {"Sr": "4 Ag (1 at 3.18, 1 at 3.24 and 2 at 3.46 Å), 9 Mg at 3.54 to 3.78 Å and 2 Sr at 3.98 Å", "Mg1": "1 Ag at 2.83 Å, 6 Mg (2 at 3.14, 2 at 3.28 and 2 at 3.48 Å) and 3 Sr (2 at 3.56 and 1 at 3.65 Å)", "Mg2": "2 Ag at 2.89 and 2.91 Å, 6 Mg at 3.01 to 3.48 Å and 3 Sr (1 at 3.54, 1 at 3.62 and 1 at 3.78 Å)", "Ag": "5 Mg (1 at 2.83, 2 at 2.89 and 2 at 2.91 Å), 4 Sr (1 at 3.18, 1 at 3.24 and 2 at 3.46 Å) and 2 Ag at 3.48 Å"}, "lowest_mixture_of_other_formulas": [{"formula": "SrMg4Ag2", "space_group": "P4_2/mnm", "share_of_atoms": 0.7, "formation_energy_eV_per_atom": -0.2, "structure_is_from": "Alexandria"}, {"formula": "SrMg2", "space_group": "P6_3/mmc", "share_of_atoms": 0.3, "formation_energy_eV_per_atom": -0.111, "structure_is_from": "the Materials Project"}], "energy_above_that_mixture_meV_per_atom": 50}, "structure": {"cell": {"a": 5.944, "b": 6.168, "c": 7.717, "beta": 112.57}, "sites": [["Sr", "2e", 0.2031, 0.25, 0.136], ["Mg", "2e", 0.6621, 0.25, 0.6141], ["Mg", "4f", 0.2195, 0.0058, 0.6922], ["Ag", "2e", 0.612, 0.25, 0.9648]], "relaxed_in": "r²SCAN", "before_relaxation": {"source": "a calculated one from the Alexandria database", "space_group": "P2_1/m", "cell": {"a": 6.006, "b": 6.26, "c": 7.65, "beta": 112.61}, "sites": [["Sr", "2e", 0.2046, 0.25, 0.1417], ["Mg", "2e", 0.6771, 0.25, 0.6184], ["Mg", "4f", 0.2199, 0.0073, 0.6918], ["Ag", "2e", 0.6138, 0.25, 0.9651]]}}, "notes_on_the_results": {"notes": ["In a separate calculation of its elastic constants at 0 K, a strain lowered the structure's energy, so it came out mechanically unstable. These values are for it undistorted.", "No moments survive from a start with parallel spins."]}, "run_times": {"relaxation_and_ground_state": ["The learned potential PET-MAD, first guess at the structure, which DFT may not use (10 atoms): 9 s on 4 vCPUs (AMD EPYC).", "r²SCAN single point, 2 runs (10 atoms): 14 s (120 k-points, light settings) and 32 s (36 k-points, spin-polarised) on 4 vCPUs (AMD EPYC).", "r²SCAN single point, 2 runs (10 atoms): 10 s (336 k-points) and 10 s (120 k-points, spin-polarised, light settings) on 16 vCPUs (AMD EPYC).", "r²SCAN relaxation (10 atoms, 150 k-points, 5 steps): 12 s on 16 vCPUs (AMD EPYC).", "r²SCAN single point with band energies (10 atoms, 200 k-points, bands at 266 k-points): 17 s on 16 vCPUs (AMD EPYC).", "Together these used 17 vCPU-minutes."]}}